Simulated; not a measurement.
{"formula": "Sr4SbAsBr2", "space_group": "P2/m", "property": "refractive index and optical absorption", "method": {"name": "r²SCAN+rVV10 by independent particles, moved to HSE06's gap, without excitons, local fields, phonons or spin–orbit coupling", "program": "dft", "known_error": "In our tests on 54 crystals with direct gaps over 1.2 eV, it missed the refractive index measured below the gap by 3% on average, while Abbe numbers were about a quarter too high, and absorption near the edge was often only half the measured."}, "notes": ["If p, d or f levels of Sb form a band edge, spin–orbit coupling mixes them, which can brighten a weak or forbidden transition, though not one that parity forbids, and can shrink the spread between polarisations.", "The onsets share the error of HSE06's gap. In our tests on 150 semiconductors to which it gave 1 to 4 eV, HSE06 missed the measured gap by 0.3 eV on average, and was up to about 1 eV too narrow in ionic ones.", "The remaining notes are on the crystal's structure and ground state.", "The gap in r²SCAN+rVV10 is typically 20 to 30% too narrow, by our tests."], "caution": "Some of these results are doubtful; see the notes after them.", "structure": {"cell": {"a": 7.806, "b": 4.648, "c": 8.074, "beta": 110.2}, "sites": [["Sr", "2m", 0.2196, 0, 0.7311], ["Sr", "2n", 0.2234, 0.5, 0.2518], ["Sb", "1a", 0, 0, 0], ["As", "1f", 0, 0.5, 0.5], ["Br", "1e", 0.5, 0.5, 0], ["Br", "1g", 0.5, 0, 0.5]], "relaxed_in": "r²SCAN+rVV10", "starting_structure": "a calculated one from the Alexandria database"}, "values": {"refractive_index_at_long_wavelengths": 2.39, "electronic_permittivity": 5.71, "refractive_index_at_589_nm": 2.86, "refractive_index_at_589_nm_by_polarisation": {"perpendicular to the bc plane": 2.73, "along b": 2.84, "along c": 3.02}, "birefringence_at_long_wavelengths": 0.041, "birefringence_at_589_nm": 0.289, "abbe_number": null, "onset_of_direct_absorption_at_1_per_μm_eV": 1.74, "onset_above_band_gap_eV": 0.11, "onset_of_direct_absorption_at_10_per_μm_eV": 2.32, "direct_absorption_at_589_nm_per_μm": 4.5, "efficiency_of_an_ideal_solar_cell_0.5_μm_thick_by_direct_absorption_percent": 26.0}, "ground_state": {"method": "r²SCAN+rVV10", "program": "dft", "energy_above_hull_meV_per_atom": 35, "magnetic_order": "none"}, "notes_on_the_results": {"notes": ["Every transition is moved up by 0.34 eV, which makes the least direct gap 1.62 eV, as in HSE06. That is also its band gap.", "The transition across r²SCAN+rVV10's least direct gap, at Γ, is weak: its Kane energy 2|p|²/m is 0.77 eV, as a mean over polarisations. The first transition at that point whose mean Kane energy is 1 eV or more lies 0.62 eV higher.", "Some polarisation reaches 1 per μm at 1.64 eV, and at 2.20 eV all of them do, a spread of 0.57 eV. The first polarisation lies along b and the last perpendicular to the bc plane, 90° apart.", "Up to 9 eV, the mean ε₂, smoothed by 0.1 eV, has peaks of 6.3 at 4.0 eV, 5.7 at 5.7 eV and 5.5 at 6.6 eV.", "Light of 589 nm lies above the direct gap, so the index there is the real part of a complex one, which we haven't tested and which can change fast with the wavelength. The mean index rises by 0.0854 from 656 to 486 nm, for an Abbe number of 21.8, which doesn't count, since the crystal absorbs at or near those wavelengths.", "Sunlight (AM1.5G) offers 24.8 mA/cm² above the band gap of 1.62 eV, of which a film 500 nm thick on a mirror, with no reflection at its front, absorbs 21.4. With only the radiative loss of a perfect absorber with that gap, a film's efficiency would be 26.0%.", "Spin–orbit coupling, which is left out, narrows the least direct gap by 0.09 eV, and may move the onsets by as much."]}, "run_times": {"this_property": ["HSE06 single point with band energies (8 atoms, 54 k-points, bands at 6 k-points): 26 s on 16 vCPUs (Intel Xeon).", "r²SCAN+rVV10 single point with independent-particle optics (8 atoms, 54 k-points, 110 bands, k·p interpolation between the k-points): 85 s on 4 vCPUs (Intel Xeon).", "r²SCAN+rVV10 single point with independent-particle optics (8 atoms, 54 k-points, 1 k-point for the optics, 34 empty bands): 34 s on 4 vCPUs (Intel Xeon).", "Together these used 15 vCPU-minutes."]}}